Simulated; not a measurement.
{"material": "P6₃/mcm Sc₅Ge₃(10-11) on I4/mcm CoSn₂(101)", "family": "joints between two conductors", "design": {"substrate": "CoSn2", "film": "Sc5Ge3", "fit": 1}, "method": "One abrupt interface between two stoichiometric slabs in vacuum, at 0 K, with the film strained to the substrate. Indices are on the axes of each space group's standard setting. Each crystal was relaxed beforehand in r²SCAN+rVV10 in VASP. The learned potential PET-MAD ranked its faces and endings, and with D3 chose the arrangement, and but for magnetic metals and some other magnets set the film's thinning and inner displacements and each slab's far face, which DFT holds as they are. r²SCAN+rVV10 in our DFT code (PAW, 480 eV, dipole correction) relaxed up to 6 Å on each side of the interface, and the same atoms of each slab alone, for up to three pairs of endings. The values are those of the pair with the highest work of separation less the cost of its two cuts, which is the potential's less what the bare slabs gain in DFT.", "check_against_measurements": {"summary": "The works were compared with published values for 30 pairs. The 6 pairs of solid elements, whose values rest on estimated surface energies, were 0.27 J/m² off (root mean square), but the 24 of a metal on a carbide, nitride or boride, mostly measured as liquid drops and then raised by 28% (the median by which the solid metals' calculated surface energies exceed their liquids' measured surface tensions), were 1.3 J/m² too high on average, and their differences hardly beat predicting none (1.15 against 1.26 J/m²). The work functions of 41 faces, nearly all of elements, were 0.31 eV off, and 0.11 eV too low on average. Works between other compounds, and the distance, are unchecked. About a fifth of the library was added after this comparison: most of its magnets, ordered alloys and semimetals, every crystal of over 24 atoms, and those with Pr, Nd or a noble gas.", "properties": {"work of separation": {"bar": "missed, with an error in a change of 1.18 J/m², against a bar of 0.45 and 1.44 for predicting no change", "least_change_taken_as_resolved": "1.45 J/m²"}, "contact potential": {"bar": "missed, with an error in a change of 0.41 eV, against a bar of 0.30 and 0.82 for predicting no change", "least_change_taken_as_resolved": "0.45 eV"}}}, "warnings": ["Nothing tests how far the two crystals would react in time, or whether this interface could be grown. Other faces, endings or oxygen contents can give very different values."], "substrate": {"formula": "CoSn2", "space_group": "I4/mcm", "lattice_lengths_A": [6.29, 6.29, 5.416], "face": "(101)", "cells_in_the_ending": 1, "outer_planes_before_relaxing": "Sn, Co at 0.3 Å, Sn at 0.7 Å, Sn at 2.1 Å", "on_the_relaxed_bare_face": "each element's outermost atom lies at a depth of 0.0 Å for Sn and 0.5 Å for Co", "bare_work_function_eV": 4.43}, "film": {"formula": "Sc5Ge3", "space_group": "P6_3/mcm", "lattice_lengths_A": [7.926, 7.926, 5.889], "face": "(10-11)", "cells_in_the_ending": 1, "outer_planes_before_relaxing": "Sc, ScGe at 0.7 Å, ScGe at 1.2 Å, ScGe at 1.6 Å (the cut goes through a plane of Sc₂, and leaves it partly filled, with Sc)", "on_the_relaxed_bare_face": "each element's outermost atom lies at a depth of 0.0 Å for Sc and 0.3 Å for Ge", "note": "The lattice lengths are the unstrained crystal's, and the bare levels the strained film's.", "bare_work_function_eV": 3.4}, "fit": "1 cell of Sc₅Ge₃(10-11) on 3 of CoSn₂(101), with [1-210] along [10-1], in 78.3 Å² and 102 atoms; the film is strained by +4.7% and +4.3% in the plane and −1.9% along its normal", "values": {"work_of_separation_J_per_m2": 2.14, "shortest_distance_across_A": 2.34, "contact_potential_eV": -1.03}, "standard_errors": {"work_of_separation_J_per_m2": 0.06, "contact_potential_eV": 0.13, "shortest_distance_across_A": 0.06}, "definitions": {"work_of_separation_J_per_m2": "The energy to part the interface into two relaxed slabs, with the film still strained.", "shortest_distance_across_A": "The shortest distance between an atom of the substrate and one of the film.", "contact_potential_eV": "The film's work function less the substrate's, on the bare faces that join.", "standard_errors": "Rough allowances for tied endings, a field in a slab, charge in r²SCAN's bands or a semimetal's gap on the k-mesh. They aren't statistical, and leave out the method's own error."}, "search": ["the learned potential PET-MAD, with D3's dispersion, relaxed 96 placings of 3 pairs of endings, and has a work of separation of 2.24 J/m² for this one", "CoSn₂ ends, before relaxing and in one cell of its face, in Sn, Co at 0.3 Å, Sn at 0.7 Å, Sn at 2.1 Å", "Sc₅Ge₃ ends, before relaxing and in one cell of its face, in Sc, ScGe at 0.7 Å, ScGe at 1.2 Å, ScGe at 1.6 Å (the cut goes through a plane of Sc₂, and leaves it partly filled, with Sc)"], "other_endings": ["in the same DFT with Sc₅Ge₃ ending in ScGe, Sc₂ at 0.7 Å, ScGe at 1.4 Å, ScGe at 1.9 Å, which ranks 0.04 J/m² behind: contact potential −1.08 eV and work of separation 2.05 J/m², with a bare work function of 3.34 eV for Sc₅Ge₃ and Ge–Co nearest across (its joined cell's furthest atom, of Sn, moved 0.51 Å)", "in the same DFT with Sc₅Ge₃ ending in ScGe, ScGe at 0.4 Å, Sc₂ at 1.1 Å, ScGe at 1.8 Å, which ranks 0.07 J/m² behind: contact potential −0.76 eV and work of separation 2.02 J/m², with a bare work function of 3.67 eV for Sc₅Ge₃ and Ge–Co nearest across (its joined cell's furthest atom, of Sn, moved 1.37 Å; less sure, for a rearranged joined cell and the start of a reaction or of mixing)", "another pair of endings ties with the first, in this ranking or in the potential's alone, so its values could have come first"], "bonding": "shortest distance across 2.34 Å (Sc–Co, the film's atom first); contacts within 1.17 times their covalent radii and 0.7 Å of both atoms' shortest: Sc–Co 5.1 per nm² at 2.34–2.79 Å, Ge–Co 1.3 per nm² at 2.57 Å, Ge–Sn 3.8 per nm² at 2.69–2.93 Å, Sc–Sn 15.3 per nm² at 2.82–3.40 Å", "structure": {"cell_A": [[6.615, 5.013, 0.0], [-9.006, 5.013, 0.0], [0.0, 0.0, 38.4]], "symbols": "Sn Co Sn Sn Co Sn Sn Co Sn Sn Co Sn Sn Co Sn Sn Co Sn Sn Co Sn Sn Co Sn Sn Co Sn Sn Co Sn Sn Co Sn Sn Co Sn Sn Co Sn Sn Co Sn Sn Co Sn Sn Co Sn Sn Co Sn Sn Co Sn Sc Ge Sc Sc Ge Sc Ge Sc Sc Ge Sc Sc Ge Sc Ge Sc Sc Ge Sc Sc Ge Sc Ge Sc Sc Ge Sc Sc Ge Sc Ge Sc Sc Ge Sc Sc Ge Sc Ge Sc Sc Ge Sc Sc Ge Sc Ge Sc", "substrate_atoms": 54, "positions_from_the_learned_potential_A": [[-0.02, 5.58, 6.92], [-2.61, 5.84, 7.48], [-1.5, 8.3, 7.4], [1.18, 7.56, 8.9], [-4.1, 4.8, 9.38], [-1.47, 5.44, 9.68], [-1.48, 8.08, 10.98], [-5.5, 3.73, 11.38], [1.07, 6.08, 11.68], [-1.61, 5.33, 13.06], [-0.26, 7.68, 13.37], [-4.26, 3.32, 13.74], [0.99, 5.96, 15.06], [-1.64, 6.6, 15.36], [-6.94, 3.87, 15.8], [-4.3, 3.13, 17.42], [-3.25, 5.51, 17.09], [-0.41, 6.33, 17.65], [-5.23, 5.58, 6.92], [-7.82, 5.84, 7.48], [2.3, 3.28, 7.4], [-4.03, 7.56, 8.9], [6.31, 4.8, 9.38], [-6.67, 5.44, 9.68], [2.32, 3.07, 10.98], [4.92, 3.73, 11.38], [-4.14, 6.08, 11.68], [-6.85, 5.34, 13.04], [3.5, 2.69, 13.38], [-2.86, 8.36, 13.71], [-4.37, 5.97, 14.91], [2.05, 1.59, 15.39], [3.43, 3.91, 15.79], [-3.02, 8.09, 17.01], [-8.38, 5.41, 17.44], [-5.82, 5.79, 17.84], [5.18, 5.58, 6.92], [2.59, 5.84, 7.48], [-2.91, 3.28, 7.4], [-0.23, 2.55, 8.9], [1.1, 4.8, 9.38], [3.74, 5.44, 9.68], [-2.89, 3.07, 10.98], [-0.29, 3.73, 11.38], [-0.34, 1.07, 11.68], [3.6, 5.36, 13.05], [-1.66, 2.66, 13.41], [0.91, 3.32, 13.75], [-0.5, 0.92, 15.13], [3.57, 6.63, 15.44], [-1.68, 3.89, 15.85], [0.86, 3.17, 17.35], [2.26, 5.54, 17.49], [-1.85, 1.25, 17.96], [-2.41, 7.68, 31.48], [-4.95, 6.96, 31.16], [3.91, 4.88, 31.03], [0.61, 5.71, 30.52], [-3.9, 2.44, 30.69], [-6.05, 4.36, 30.52], [0.06, 0.09, 30.22], [-2.8, 4.82, 29.64], [1.71, 2.33, 29.57], [-1.17, 7.06, 29.02], [-4.02, 8.14, 28.81], [-1.56, 1.62, 28.57], [2.6, 4.79, 28.54], [1.6, 7.63, 28.13], [-5.19, 5.52, 28.06], [0.05, 4.48, 27.45], [-7.76, 4.59, 27.47], [-2.54, 3.55, 26.87], [-2.73, 6.51, 26.69], [2.88, 2.44, 26.34], [5.32, 4.27, 26.34], [2.89, 5.96, 25.98], [0.1, 6.96, 25.85], [-0.33, 1.66, 25.28], [-4.93, 4.19, 25.21], [1.26, 3.91, 24.65], [-1.53, 4.9, 24.52], [-1.52, 8.42, 24.16], [-3.95, 6.56, 24.17], [4.1, 4.34, 23.82], [-2.73, 2.27, 23.67], [-6.53, 6.29, 23.1], [1.29, 6.39, 23.05], [-0.07, 0.31, 22.44], [-0.26, 3.22, 22.36], [-3.67, 4.23, 22.02], [-1.23, 6.06, 21.92], [-3.62, 7.75, 21.64], [2.52, 3.78, 21.53], [-0.28, 8.48, 20.82], [4.07, 6.04, 20.93], [-5.34, 5.82, 20.58], [0.93, 1.61, 19.95], [0.86, 5.15, 19.87], [-1.47, 3.36, 19.92], [-2.75, 5.79, 19.35], [-2.69, 9.17, 19.49], [3.57, 3.52, 18.86]], "relaxed_positions_A": [[-0.02, 5.58, 6.92], [-2.61, 5.84, 7.48], [-1.5, 8.3, 7.4], [1.18, 7.56, 8.9], [-4.1, 4.8, 9.38], [-1.47, 5.44, 9.68], [-1.48, 8.08, 10.98], [-5.5, 3.73, 11.38], [1.07, 6.08, 11.68], [-1.59, 5.33, 13.1], [-0.24, 7.67, 13.41], [-4.24, 3.3, 13.77], [1.0, 5.97, 15.13], [-1.64, 6.57, 15.45], [-7.01, 3.88, 15.79], [-4.21, 3.08, 17.53], [-3.33, 5.44, 17.12], [-0.32, 6.46, 17.75], [-5.23, 5.58, 6.92], [-7.82, 5.84, 7.48], [2.3, 3.28, 7.4], [-4.03, 7.56, 8.9], [6.31, 4.8, 9.38], [-6.67, 5.44, 9.68], [2.32, 3.07, 10.98], [4.92, 3.73, 11.38], [-4.14, 6.08, 11.68], [-6.84, 5.34, 13.05], [3.5, 2.68, 13.39], [-2.86, 8.35, 13.71], [-4.39, 5.97, 14.94], [2.05, 1.59, 15.47], [3.41, 3.93, 15.82], [-3.05, 8.04, 17.04], [-8.39, 5.43, 17.48], [-5.83, 5.69, 17.87], [5.18, 5.58, 6.92], [2.59, 5.84, 7.48], [-2.91, 3.28, 7.4], [-0.23, 2.55, 8.9], [1.1, 4.8, 9.38], [3.74, 5.44, 9.68], [-2.89, 3.07, 10.98], [-0.29, 3.73, 11.38], [-0.34, 1.07, 11.68], [3.61, 5.36, 13.08], [-1.65, 2.67, 13.42], [0.93, 3.31, 13.77], [-0.5, 0.94, 15.16], [3.61, 6.64, 15.46], [-1.66, 3.91, 15.9], [0.85, 3.17, 17.4], [2.26, 5.55, 17.55], [-1.84, 1.19, 18.0], [-2.43, 7.68, 31.54], [-4.97, 6.96, 31.23], [3.89, 4.88, 31.09], [0.59, 5.71, 30.58], [-3.92, 2.44, 30.76], [-6.07, 4.36, 30.59], [0.04, 0.09, 30.29], [-2.82, 4.81, 29.71], [1.69, 2.33, 29.63], [-1.19, 7.06, 29.08], [-4.04, 8.14, 28.88], [-1.58, 1.62, 28.63], [2.58, 4.79, 28.6], [1.58, 7.63, 28.19], [-5.21, 5.52, 28.12], [0.03, 4.48, 27.51], [-7.78, 4.59, 27.53], [-2.56, 3.55, 26.93], [-2.75, 6.5, 26.75], [2.86, 2.44, 26.41], [5.3, 4.27, 26.4], [2.87, 5.96, 26.04], [0.08, 6.95, 25.91], [-0.35, 1.66, 25.34], [-4.95, 4.18, 25.28], [1.24, 3.9, 24.71], [-1.55, 4.89, 24.58], [-1.55, 8.41, 24.2], [-3.96, 6.57, 24.22], [4.1, 4.36, 23.85], [-2.75, 2.28, 23.73], [-6.55, 6.3, 23.14], [1.26, 6.36, 23.1], [-0.1, 0.33, 22.48], [-0.3, 3.21, 22.4], [-3.69, 4.24, 22.06], [-1.26, 6.03, 21.96], [-3.6, 7.76, 21.67], [2.53, 3.76, 21.58], [-0.27, 8.47, 20.87], [3.98, 6.08, 20.95], [-5.35, 5.84, 20.61], [0.9, 1.59, 19.98], [0.87, 5.1, 19.92], [-1.46, 3.36, 19.93], [-2.74, 5.8, 19.36], [-2.65, 9.08, 19.48], [3.55, 3.48, 18.89]], "largest_force_eV_per_A": 0.044}, "run_times": ["structure search with the learned potential PET-MAD and D3 (102 atoms): 244 s on 16 vCPUs (AMD EPYC).", "r²SCAN+rVV10 relaxation of a slab in our DFT code, 7 runs (48 to 102 atoms): 51 to 202 s each on 16 vCPUs (AMD EPYC, Intel Xeon).", "r²SCAN+rVV10 single point of a slab in our DFT code, 7 runs (48 to 102 atoms): 61 to 285 s each on 16 vCPUs (AMD EPYC)."]}